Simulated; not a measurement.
{"formula": "Hf3Al3C5", "space_group": "P6_3/mmc", "property": "dilute substitutional solute", "of": {"solute": "Cu"}, "method": {"name": "r²SCAN supercell, relaxed in a fixed cell and corrected for its strain", "program": "dft", "known_error": "In pure non-magnetic metals, plain r²SCAN missed 22 measured heats of solution by 0.13 eV on average and up to 0.5, 32 changes of volume by 0.6 Å³ and up to 3.8, with transition metals' the worst, and 18 bindings with a vacancy by 0.07 eV and up to 0.2, and all three heats at saturation were 0.3 to 0.7 eV too high; no compound was checked."}, "notes": ["One atom of Cu took the place of one of Al or Hf or C in a supercell of 154 atoms that repeats every 8.8 Å, and the atoms were relaxed in the fixed cell. Each of seven unlike sites was calculated.", "An element's sites are numbered in the order in which the structure lists them.", "The values leave out spin–orbit coupling."], "structure": {"cell": {"a": 3.319, "c": 27.392}, "sites": [["Hf", "2a", 0, 0, 0], ["Hf", "4f", "1/3", "2/3", 0.5944], ["Al", "2b", 0, 0, 0.25], ["Al", "4f", "1/3", "2/3", 0.1765], ["C", "2c", "1/3", "2/3", 0.25], ["C", "4e", 0, 0, 0.151], ["C", "4f", "1/3", "2/3", 0.0497]], "relaxed_in": "r²SCAN", "starting_structure": "a calculated one from the Materials Project"}, "values": {"replaces": "Al", "site": ["Al", "4f", "1/3", "2/3", 0.1765], "heat_of_solution_from_its_element_eV": 1.13, "chemical_potential_of_the_replaced_atom_for_that_heat_from_its_element_eV": -0.42, "heat_of_solution_at_saturation_eV": 1.27, "change_of_volume_Å3_per_solute_atom": -0.9}, "ground_state": {"method": "r²SCAN", "program": "dft", "energy_above_hull_meV_per_atom": 0, "magnetic_order": "none"}, "notes_on_the_results": {"notes": ["Its heat of solution on Al2 is 1.13 eV, counted from fcc Cu (space group Fm-3m). That is for the growth of the host that favours the solute most, with a chemical potential, counted from the element at 0 K, of −0.42 eV for Al, in equilibrium with elemental C and solid Hf₄Al₃C₆ (structure by analogy). The heat would be 2.26 eV on Al1, 2.56 eV on Hf2, 3.13 eV on C2, 3.52 eV on C3, 4.18 eV on Hf1 and 5.60 eV on C1, in the growth that favours each. So those differences needn't be site preferences. The Cu prefers the site of Al2 to that of Hf2 by 1.47 eV where the host is grown poorest in Al, the site of Al2 to that of Hf2 by 1.39 eV where it is poorest in Hf, and the site of Al2 to that of C2 by 1.62 eV where it is poorest in C. At saturation the heat on Al2 is 1.27 eV, with chemical potentials, counted from the elements at 0 K, of −0.14 eV for Cu and −0.42 eV for Al, in equilibrium with elemental C, solid Hf₄Al₃C₆ (structure by analogy) and solid Cu₉Al₄ from the Materials Project. That heat depends on how stable solid Hf₄Al₃C₆ really is, for which only a predicted structure was used. The higher the heat at saturation, the less dissolves.", "With the Cu on Al2, relaxing moves the nearest atoms: 4 C by 0.09 Å outwards. The Cu ends 0.09 Å off the site, and as nearest neighbours has 4 C at 2.11 to 2.18 Å. By the cell's stress and the host's bulk modulus, each atom of Cu would shrink the crystal by 0.9 Å³, or 7% of a mean atom's volume. The Cu has next to no moment.", "On Al1 the Cu would change the volume by +0.4 Å³, and has 3 C at 1.99 Å. On Hf2 it would change the volume by +0.2 Å³, ends 0.58 Å off the site, and has 3 C at 2.09 Å. On C2 it would change the volume by +10.7 Å³, and has 4 Al at 2.26 to 2.43 Å and 3 Hf at 2.53 Å. On C3 it would change the volume by +9.3 Å³, and has 6 Hf at 2.46 to 2.50 Å.", "No site between the atoms was calculated. Each cell was relaxed again after the Cu had been pushed 0.3 Å off its place, so that no symmetry could hold it. That lowered the cell's energy by 0.21 eV for the lone Cu on Hf1 and 0.65 eV for the lone Cu on C1, and the results above are for those forms. A lower form may still have been missed. Zero-point motion and the entropy of vibrations are left out."]}, "run_times": {"this_property": ["Choice of a supercell, 2 runs: 2 s each on 16 vCPUs (AMD EPYC).", "r²SCAN single point (22 atoms, 1,029 k-points): 1.8 min on 16 vCPUs (AMD EPYC).", "r²SCAN single point, 23 runs: from 68 s (154 atoms, 9 k-points, spin-polarised) to 14 min (154 atoms, 147 k-points, spin-polarised) on 16 vCPUs (AMD EPYC), summing to 2.1 h.", "r²SCAN single point, 4 runs (154 atoms, 147 k-points): 17 to 28 min each on 32 vCPUs (Intel Xeon), summing to 85 min.", "r²SCAN relaxation in a fixed cell, 25 runs (154 atoms, 9 k-points): from 61 s (4 steps) to 24 min (spin-polarised, 18 steps) on 16 vCPUs (AMD EPYC), summing to 93 min.", "Together these used 104 vCPU-hours.", "Its runs, timed or not, include those on the perfect crystal, but not any shared ones behind its elements' energies and its competing phases."]}}